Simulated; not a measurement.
{"formula": "Na2Sr3NpS6", "space_group": "C2/m", "property": "effective masses", "method": {"name": "r²SCAN+rVV10 without spin–orbit coupling or phonons, as the bare bands' conductivity masses, averaged over each edge's carriers at 300 K", "program": "The DFT code and BoltzTraP2 26.3.1"}, "notes": ["A carrier's mass is the harmonic mean over directions.", "The distance to the next band is the least at one k-point, among the states within 0.1 eV of the edge.", "The masses are averaged over magnetic domains.", "The moments are held in their order, which a real crystal may have lost at 300 K. Another order, even of nearly the same energy, can halve or double a heavy mass.", "Values are capped at 50 mₑ. A heavier mass is only rough, and the interpolation's noise can make it far too light.", "In reality an actinide's 5f bands are much changed by spin–orbit coupling and by correlation, which are left out, so the figures for any edge that is made of them are only a rough guide.", "The remaining notes are on the crystal's structure and ground state.", "A partly filled 5f shell has several states in r²SCAN, and a calculation can end in one that is up to 0.1 eV per atom above the lowest, with another gap and another ranking of the magnetic orders.", "The ground state's moments on neptunium are the spins alone, without the orbital moments that spin–orbit coupling brings. The real moments on neptunium, and their order, may be quite different, or they may vanish.", "r²SCAN puts the filled 5f levels of neptunium too high and the empty ones too low, so the real gap may be much wider than r²SCAN's.", "With spin–orbit coupling a gap in r²SCAN+rVV10 is usually too narrow, so it needn't be nearer the real one than the gap without.", "r²SCAN+rVV10 can choose the wrong magnetic order, or give one to a crystal that really has none."], "caution": "Some of these results are doubtful; see the notes after them.", "structure": {"cell": {"a": 7.186, "b": 12.427, "c": 7.082, "beta": 109.62}, "sites": [["Na", "4g", 0, 0.1649, 0], ["Sr", "2c", 0, 0, 0.5], ["Sr", "4h", 0, 0.3273, 0.5], ["Np", "2b", 0, 0.5, 0], ["S", "4i", 0.2683, 0, 0.2356], ["S", "8j", 0.2354, 0.3431, 0.2351]], "relaxed_in": "r²SCAN+rVV10", "starting_structure": "a calculated one from the Alexandria database"}, "values": {"electron_mass_mₑ": 11, "electron_masses_by_direction_mₑ": {"at 3° from the normal to the ab plane": 6.2, "along b": 9.9, "at 3° from a": "over 50"}, "electron_density_of_states_mass_mₑ": 9.1, "effective_density_of_conduction_states_at_300_K_per_cm3": 6.9e+20, "distance_to_the_next_conduction_band_of_its_spin_eV": 0.03, "hole_mass_mₑ": 9.8, "hole_masses_by_direction_mₑ": {"along c": 3.9, "along b": 38, "normal to the bc plane": 48}, "hole_density_of_states_mass_mₑ": 11, "effective_density_of_valence_states_at_300_K_per_cm3": 8.9e+20, "distance_to_the_next_valence_band_of_its_spin_eV": 0.0}, "ground_state": {"method": "r²SCAN+rVV10", "program": "dft", "energy_above_hull_meV_per_atom": 28, "magnetic_order": "antiferromagnetic"}, "notes_on_the_results": {"notes": ["Electrons: 6.22 mₑ at 3° from the normal to the ab plane, 9.91 along b and 85 at 3° from a, with a harmonic mean of 11.0. Their density-of-states mass, with all bands and valleys, is 9.10 mₑ. At the edge's own wavevector, the next band of its spin lies 0.09 eV higher. Among the states within 0.1 eV of the edge, that vertical distance falls to about 0.03 eV.", "The gap of these bands, 1.55 eV, is well under HSE06's, 2.89, so their edges may be other states than the real ones, or have other shapes.", "The magnetic cell is twice as large as the crystal's primitive cell. That folds the bands, so the next band can be the same one, brought from another wavevector.", "A check of the slopes at some points suggests that the interpolation makes the holes about 8% too heavy."], "on_the_method": {"known_error": "We have no test on magnets or on bands as narrow as its electrons' and holes', whose masses depend strongly on the functional, and whose real carriers often hop as small polarons."}}, "run_times": {"this_property": ["r²SCAN+rVV10 single point with band energies, 5 runs (24 atoms, 80 k-points, spin-polarised): from 83 s (bands at 55 k-points) to 14 min (bands at 299 k-points) on 16 vCPUs, summing to 36 min.", "BoltzTraP2, band interpolation and Boltzmann transport (24 atoms, 14 bands, 350 irreducible k-points): 5 s on 4 vCPUs (AMD EPYC).", "Together these used 9.6 vCPU-hours."]}}